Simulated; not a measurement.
{"formula": "Zr5CoPt2", "space_group": "Pbam", "property": "optical response and colour of a metal", "method": {"name": "r²SCAN", "program": "dft", "known_error": "In our tests on 21 metals, its reflectance near 633 nm missed the measured one by 4 percentage points in the median, but by 19 to 28 in copper, TiN and AuAl₂, and in an earlier test by 38 in VN."}, "notes": ["The spectrum is that of independent particles, without local fields or spin–orbit coupling. The free electrons' damping isn't calculated, but taken as 0.1 eV. The transitions between bands are smeared by 0.1 eV, and their lifetimes, which would smooth peaks and dips, are left out.", "A reflectance is a flat surface's at normal incidence, and the colour is that of its mirror reflection in daylight. They and ε are means over polarisations. The film is free-standing and has that mean ε, and the sunlight is AM1.5G. The sphere is far smaller than the wavelength, and a value for a range is a mean over photon energy.", "The lowest plasmon is taken as the first energy at which ε₁ rises through zero with an ε₂ under 2, or under 5 if that zero is sharp. The strongest peak of energy loss can lie far higher. Over 8 eV ε₁ often grazes zero, so the plasmon can be many eV wide, and another zero could have counted. Its energy hasn't been tested against measurement.", "The remaining notes are on the crystal's structure and ground state.", "r²SCAN puts the magnetic metals Cr, Fe and Co too low in energy beside many of their compounds, so one that has been made can seem unstable, most of all where that element is among its competing phases."], "structure": {"cell": {"a": 7.672, "b": 11.115, "c": 3.712}, "sites": [["Zr", "2a", 0, 0, 0], ["Zr", "4g", 0.1478, 0.2913, 0], ["Zr", "4h", 0.1792, 0.5706, 0.5], ["Co", "2c", 0, 0.5, 0], ["Pt", "4h", 0.0735, 0.8263, 0.5]], "relaxed_in": "r²SCAN", "starting_structure": "a calculated one from the Alexandria database"}, "values": {"unscreened_plasma_energy_of_free_electrons_eV": 2.64, "least_unscreened_plasma_energy_over_polarisations_eV": 2.03, "polarisation_of_plasmon_and_onset": "along c", "lowest_plasmon_eV": 14.88, "interband_onset_eV": null, "reflectance_percent": {"450 nm": 51, "550 nm": 54, "633 nm": 56, "650 nm": 57}, "permittivity_at_633_nm": {"ε1": -1.5, "ε2": 20}, "interband_ε2": {"0.5 eV": 106, "0.75 eV": 65, "1 eV": 46, "1.25 eV": 36, "1.5 eV": 27, "2 eV": 20, "3 eV": 15, "5 eV": 9.5}, "plasmonic_quality_−ε1/ε2_at_633_nm": 0.07, "colour_CIELAB": {"L*": 78, "a*": 0, "b*": 3, "C*": 3}, "sunlight_absorbed_by_an_opaque_piece_percent": 39, "daylight_through_a_10_nm_film_percent": 23, "width_of_hyperbolic_range_eV": 0.0, "absorption_of_a_small_sphere_in_water_um2_per_um3": {"400 to 700 nm": 15, "700 to 1350 nm": 4.4}, "mean_interband_ε2_from_800_to_2500_nm": 52}, "ground_state": {"method": "r²SCAN", "program": "dft", "energy_above_hull_meV_per_atom": 62, "magnetic_order": "none"}, "notes_on_the_results": {"notes": ["The free electrons' plasma energy is 2.64 eV (2.4 along a, 2.0 along b and 3.3 along c). The plasmon is given for light polarised along c, where the crystal conducts best. That polarisation's ε₁ first rises through zero at 2.45 eV, but with an ε₂ of 16 that is too damped to count as a plasmon. The lowest zero that is sharp, or has little loss, is the plasmon at 14.88 eV.", "For light polarised along c, the ε₂ of the transitions between bands is already over 1 at 0.3 eV, the lowest energy that is looked at, so no onset is given. A clear window, in which it stays under 1 just above the plasmon, is looked for only where the plasmon lies under 5 eV.", "At 633 nm, by axis, ε is 1.4 + 23i along a, −1.8 + 21i along b and −4.1 + 16i along c.", "The absorption of a small sphere of it in water has no strong, clear peak between 0.5 and 5 eV, but rises to 56 μm² per μm³ by 5 eV. The sphere's plasmon needs ε₁ near −3.5 and a small ε₂.", "From 0.87 eV to 2.37 eV, ε₁ is negative for one polarisation and positive for another, and that is the widest of several such stretches. But to count as hyperbolic it has to be larger in size than ε₂ in both, and no such range is 0.05 eV wide. Within that stretch it comes nearest at 1.56 eV, where ε is 3.9 + 28i along a, −4.5 + 24i along b and −16 + 26i along c."]}, "run_times": {"this_property": ["r²SCAN single point with independent-particle optics (16 atoms, 192 k-points, 96-point k-mesh for the optics, 287 bands, k·p interpolation between the k-points): 7.0 min on 4 vCPUs (Intel Xeon)."]}}